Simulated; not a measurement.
{"property": "core-level binding energies and their shifts (XPS)", "surface": "bare α-Al₂O₃(0001)", "species": "GaEt3 (triethylgallium), after a reaction on the surface. It is split into C4H10Ga (bonded to the surface's Al and O) and C2H5 (bonded to the surface's Al). Within the adsorbate 1 Ga–C bond opened.", "structure_from": "r²SCAN+rVV10 in our DFT code relaxed it, after a search with a learned potential. That search was for the whole adsorbate and met this product on the way, so other products may lie lower, and the barrier to it wasn't calculated. In that functional it lies at -2.82 eV from the clean slab and the free adsorbate.", "series": ["Core levels of the products of the adsorption of compounds of Ga on bare α-Al₂O₃(0001), changing the ligands", "Core levels of the products of the adsorption of GaEt3 on bare oxides, changing the oxide", "Core levels of the products of the adsorption of GaEt3 on α-Al₂O₃(0001), changing how the surface is ended"], "slab": "The slab was cut from the bulk crystal, with 4 Al–O₃–Al layers, of which the lowest is held. Its back is bare and relaxed. Here its cell has 56 Al, 84 O, Ga, 6 C and 15 H in all, on 1.37 nm², which makes 0.73 of the added species per nm².", "definition": "A binding energy is the energy that takes one electron out of that atom's core shell, with the other electrons relaxed and the nuclei held, as in the main line of an X-ray photoelectron spectrum (XPS). It counts from the clean face's vacuum level, with the substrate's own lines held where they are on the clean face, as spectra are aligned in practice. A measured spectrum counts from the sample's Fermi level, and so lies several eV lower, so it's the distances between the lines here, the substrate's included, that compare with one. A shift is this line less the other, so that a positive one is a higher binding energy. Its initial-state part is the change in the depth of the shell's Kohn–Sham level without a hole, and its final-state part is the rest, which is negative where the hole is better screened. Satellites, multiplets and vibrations are left out.", "method": "Plane-wave PAW DFT in VASP 6.6.1, in r²SCAN, HSE06 and PBEsol, all on that one structure, with a cutoff of 450 eV, real-space projectors, Gaussian smearing of 0.05 eV, the Γ point, and the Coulomb kernel cut off across the vacuum. The PAW files are Al_GW, O, Ga_d, C and H. Each energy is the difference of two self-consistent total energies, with and without the hole (ΔSCF). The hole is spherical and has no spin, and the rest of the core is frozen. The runs have no spin. The electron leaves the slab. Our own classical correction turns the thin slab, with a hole in every cell, into a thick solid with one hole. It treats the hole as a charge in a layered dielectric (after Komsa and Pasquarello, Phys. Rev. Lett. 110, 095505, 2013), whose permittivity is the slab's own answer to a field in r²SCAN. With a hole the bands' fillings are held, with few or no empty bands, so VASP's warnings of too few bands and of their order are expected. The energy is minimised until a step gains under 3 meV, or for at most 16 steps (twice, if those still gain over 30), in PBEsol from the ground state's orbitals, and then in each other functional from the last one's. That aims at the state which grows out of the ground state, though where the hole pulls an empty level down, electrons can drift into it. Charges are Bader's, from critic2, and count the hole's own. They're only a rough guide to a shift, since a hole makes its atom's basin swell, and the border between two atoms of one element moves easily. So a species' gain of Bader electrons overstates what the hole draws from the slab, most of all where its atom is bonded to the surface. A bond here is a distance within about 0.4 Å of the sum of two covalent radii.", "scale": "The calculation gives only differences, so each functional is made to match one measured line of each element, which no shift depends on: Ga 2p3/2 at 1116.4 eV from the Fermi level in gallium (as given by the X-Ray Data Booklet), with HSE06 made to match r²SCAN on GaMe3 gas instead; C 1s at 290.84 eV in CH4 gas (as given by Wang and Chong, 2025); O 1s at 539.9 eV in H2O gas (as given by Ozaki et al., 2016); Al 2p3/2 at 72.7 eV from the Fermi level in aluminium (as given by Preobrajenski et al., 2021), with HSE06 made to match r²SCAN on AlCl3 gas instead. ", "known_errors": "Our lab check was on OH, water and small molecules on oxides, half of them on TiO₂. r²SCAN missed 14 measured shifts between two lines of one element in one sample by 0.30 eV on average, or 11% of their mean size (HSE06 by 0.31 eV and PBEsol by 0.29 eV), and by 1.1 at most, and had the right sign in 14 of the 14 of 0.2 eV or more. It missed 4 distances between lines of unlike elements by 0.34 eV on average, or 0.16% (HSE06 by 0.26 eV and PBEsol by 0.53 eV), and by 0.5 at most. That met our own marks. It had no case like this one, with such a species on this sort of substrate, so these values' errors may be larger. The scale of Ga and Al is set in a metallic crystal, and carries over to other materials less well. On such scales r²SCAN's binding energies of gases were off from measurements by -0.1 to +0.1 eV for Sn, -1.2 to -0.3 eV for Ti, -1.1 to -0.3 eV for Cr, +0.3 to +0.4 eV for Fe and +0.2 to +0.9 eV for Co (at most 0.3%), and no other element was tested. A distance between such a line and another element's has that error too, and shifts between like compounds should be surer. On the molecules by which we chose the PAW files, r²SCAN's shifts differed on average from those of all-electron PySCF, whose whole core relaxes, by 0.04 eV for Ga (2%; 4 molecules; 0.29 eV in the final-state part alone), 0.05 eV for C (1%; 10 molecules; 0.03 eV in the final-state part alone), 0.03 eV for O (2%; 8 molecules; 0.05 eV in the final-state part alone) and 0.15 eV for Al (6%; 6 molecules; 0.09 eV in the final-state part alone). In tests on a few insulators and semiconductors, a line moved by 0.03 eV on average and 0.16 at most with the holes twice as far apart, at the same coverage (21 holes, in PBEsol); by 0.03 eV on average and 0.10 at most with a thicker slab (9 holes, in PBEsol); by 0.01 eV on average and 0.08 at most with a finer k-mesh (15 holes, in PBEsol); by 0.03 eV on average and 0.13 at most with a cutoff of 600 eV and exact projectors (9 holes, in r²SCAN). Between our thin slabs of one compound, the distance of the substrate's own lines from each other varies by up to about 0.4 eV (0.7 in SrTiO₃). No shift of a surface species from a free molecule was checked against measurements, and such a one also has the error of the face's vacuum level. The lines are for this coverage, and include the field of the species in the other cells. In three PBEsol tests outside metals, a quarter of the coverage moved a line by 0.14 to 0.37 eV, or 14 to 27% of the species' change to the vacuum level. A line also depends on its structure: bonds 0.02 Å shorter moved one molecule's Hf 4f by 0.22 eV.", "substrate": {"about": "Its own lines are of a hole on one atom near the clean slab's middle, which is only 3 Å under its outermost atoms, moved by their initial-state shifts to the mean of that element's atoms there.", "binding_energy_eV": {"Al 2p3/2": {"r²SCAN": 78.69, "HSE06": 78.57, "PBEsol": 78.47}, "O 1s": {"r²SCAN": 535.34, "HSE06": 535.24, "PBEsol": 535.46}}, "electronic_permittivity_in_the_slab's_middle_in_r²SCAN": 3.2, "change_of_the_vacuum_level_from_the_clean_face's_in_r²SCAN_eV": -0.31}, "lines": [{"line": "Ga 2p3/2", "atom": "Ga1", "which_is": "Ga in C4H10Ga, bonded to 2 C, and to 2 O of the surface", "atoms_like_it_with_itself": 1, "bond_lengths_ang": {"C": [1.97, 2.29], "surface O": [1.91, 1.94]}, "height_over_the_clean_face's_outermost_heavy_atom_ang": 1.3, "binding_energy_eV": {"r²SCAN": 1123.06, "HSE06": 1123.13, "PBEsol": 1122.86}, "shifts": [{"from": "free GaEt3's Ga bonded to 3 C", "eV": {"r²SCAN": 0.3, "HSE06": 0.37, "PBEsol": 0.2}, "initial-state_part_in_r²SCAN_eV": 1.02, "final-state_part_in_r²SCAN_eV": -0.72}], "in_r²SCAN": {"bader_charge_without_and_with_the_hole_e": [1.57, 1.85], "species'_gain_of_bader_electrons_with_the_hole": 0.29, "correction_for_the_hole's_images_already_included_eV": 2.4}}, {"line": "C 1s", "atom": "C2", "which_is": "C in C4H10Ga, bonded to 2 H, C and Ga, and to Al of the surface", "atoms_like_it_with_itself": 1, "bond_lengths_ang": {"H": [1.09, 1.12], "C": [1.54], "Ga": [2.29], "surface Al": [2.08]}, "height_over_the_clean_face's_outermost_heavy_atom_ang": 2.4, "binding_energy_eV": {"r²SCAN": 289.53, "HSE06": 289.58, "PBEsol": 289.65}, "shifts": [{"from": "free GaEt3's C bonded to 2 H, C and Ga", "eV": {"r²SCAN": 0.05, "HSE06": 0.07, "PBEsol": 0.04}, "initial-state_part_in_r²SCAN_eV": 0.97, "final-state_part_in_r²SCAN_eV": -0.92}], "in_r²SCAN": {"bader_charge_without_and_with_the_hole_e": [-0.65, -1.3], "species'_gain_of_bader_electrons_with_the_hole": 0.18, "correction_for_the_hole's_images_already_included_eV": 2.5}}, {"line": "C 1s", "atom": "C3", "which_is": "C in C2H5, bonded to 2 H and C, and to Al of the surface", "atoms_like_it_with_itself": 1, "bond_lengths_ang": {"H": [1.09, 1.1], "C": [1.54], "surface Al": [1.98]}, "height_over_the_clean_face's_outermost_heavy_atom_ang": 2.5, "binding_energy_eV": {"r²SCAN": 288.06, "HSE06": 288.1, "PBEsol": 288.22}, "shifts": [{"from": "free GaEt3's C bonded to 2 H, C and Ga", "eV": {"r²SCAN": -1.42, "HSE06": -1.41, "PBEsol": -1.39}, "initial-state_part_in_r²SCAN_eV": -0.75, "final-state_part_in_r²SCAN_eV": -0.67}], "in_r²SCAN": {"bader_charge_without_and_with_the_hole_e": [-0.56, -1.27], "species'_gain_of_bader_electrons_with_the_hole": 0.17, "correction_for_the_hole's_images_already_included_eV": 2.54}}, {"line": "C 1s", "atom": "C4", "which_is": "C in C4H10Ga, bonded to 2 H, C and Ga", "atoms_like_it_with_itself": 1, "bond_lengths_ang": {"H": [1.09, 1.09], "C": [1.53], "Ga": [1.97]}, "height_over_the_clean_face's_outermost_heavy_atom_ang": 2.8, "binding_energy_eV": {"r²SCAN": 289.75, "HSE06": 289.77, "PBEsol": 289.84}, "shifts": [{"from": "free GaEt3's C bonded to 2 H, C and Ga", "eV": {"r²SCAN": 0.26, "HSE06": 0.26, "PBEsol": 0.23}, "initial-state_part_in_r²SCAN_eV": 1.22, "final-state_part_in_r²SCAN_eV": -0.96}], "in_r²SCAN": {"bader_charge_without_and_with_the_hole_e": [-0.33, -1.15], "species'_gain_of_bader_electrons_with_the_hole": 0.19, "correction_for_the_hole's_images_already_included_eV": 2.53}}, {"line": "C 1s", "atom": "C5", "which_is": "C in C4H10Ga, bonded to 3 H and C", "atoms_like_it_with_itself": 1, "bond_lengths_ang": {"H": [1.09, 1.09, 1.09], "C": [1.54]}, "height_over_the_clean_face's_outermost_heavy_atom_ang": 3.1, "binding_energy_eV": {"r²SCAN": 290.0, "HSE06": 290.02, "PBEsol": 290.0}, "shifts": [{"from": "free GaEt3's C bonded to 3 H and C", "eV": {"r²SCAN": -0.32, "HSE06": -0.32, "PBEsol": -0.35}, "initial-state_part_in_r²SCAN_eV": 0.63, "final-state_part_in_r²SCAN_eV": -0.95}], "in_r²SCAN": {"bader_charge_without_and_with_the_hole_e": [0.01, -1.09], "species'_gain_of_bader_electrons_with_the_hole": 0.13, "correction_for_the_hole's_images_already_included_eV": 2.58}}, {"line": "C 1s", "atom": "C6", "which_is": "C in C4H10Ga, bonded to 3 H and C", "atoms_like_it_with_itself": 1, "bond_lengths_ang": {"H": [1.09, 1.1, 1.11], "C": [1.53]}, "height_over_the_clean_face's_outermost_heavy_atom_ang": 2.5, "binding_energy_eV": {"r²SCAN": 290.97, "HSE06": 290.98, "PBEsol": 290.94}, "shifts": [{"from": "free GaEt3's C bonded to 3 H and C", "eV": {"r²SCAN": 0.64, "HSE06": 0.65, "PBEsol": 0.6}, "initial-state_part_in_r²SCAN_eV": 1.75, "final-state_part_in_r²SCAN_eV": -1.11}], "in_r²SCAN": {"bader_charge_without_and_with_the_hole_e": [-0.12, -1.18], "species'_gain_of_bader_electrons_with_the_hole": 0.15, "correction_for_the_hole's_images_already_included_eV": 2.5}}, {"line": "C 1s", "atom": "C7", "which_is": "C in C2H5, bonded to 3 H and C", "atoms_like_it_with_itself": 1, "bond_lengths_ang": {"H": [1.09, 1.09, 1.1], "C": [1.54]}, "height_over_the_clean_face's_outermost_heavy_atom_ang": 2.9, "binding_energy_eV": {"r²SCAN": 289.12, "HSE06": 289.13, "PBEsol": 289.16}, "shifts": [{"from": "free GaEt3's C bonded to 3 H and C", "eV": {"r²SCAN": -1.2, "HSE06": -1.2, "PBEsol": -1.18}, "initial-state_part_in_r²SCAN_eV": -0.32, "final-state_part_in_r²SCAN_eV": -0.88}], "in_r²SCAN": {"bader_charge_without_and_with_the_hole_e": [0.02, -1.09], "species'_gain_of_bader_electrons_with_the_hole": 0.1, "correction_for_the_hole's_images_already_included_eV": 2.58}}, {"line": "O 1s", "atom": "O8", "which_is": "surface O bonded to 3 Al, and to Ga of the species", "atoms_like_it_with_itself": 2, "bond_lengths_ang": {"Al": [1.87, 1.89, 2.17], "species Ga": [1.91]}, "height_over_the_clean_face's_outermost_heavy_atom_ang": 0.1, "binding_energy_eV": {"r²SCAN": 536.07, "HSE06": 536.0, "PBEsol": 536.16}, "shifts": [{"from": "the substrate's own line", "eV": {"r²SCAN": 0.73, "HSE06": 0.76, "PBEsol": 0.7}, "initial-state_part_in_r²SCAN_eV": 0.93, "final-state_part_in_r²SCAN_eV": -0.2}], "in_r²SCAN": {"bader_charge_without_and_with_the_hole_e": [-1.55, -0.92], "correction_for_the_hole's_images_already_included_eV": 2.29}}, {"line": "Al 2p3/2", "atom": "Al9", "which_is": "surface Al bonded to 3 O, and to C of the species", "atoms_like_it_with_itself": 1, "bond_lengths_ang": {"O": [1.73, 1.75, 1.87], "species C": [1.98]}, "height_over_the_clean_face's_outermost_heavy_atom_ang": 0.6, "binding_energy_eV": {"r²SCAN": 77.63, "HSE06": 77.56, "PBEsol": 77.56}, "shifts": [{"from": "the substrate's own line", "eV": {"r²SCAN": -1.06, "HSE06": -1.02, "PBEsol": -0.91}, "initial-state_part_in_r²SCAN_eV": -1.25, "final-state_part_in_r²SCAN_eV": 0.19}], "in_r²SCAN": {"bader_charge_without_and_with_the_hole_e": [2.43, 2.76], "correction_for_the_hole's_images_already_included_eV": 2.33}}, {"line": "Al 2p3/2", "atom": "Al10", "which_is": "surface Al bonded to 3 O, and to C of the species", "atoms_like_it_with_itself": 1, "bond_lengths_ang": {"O": [1.7, 1.71, 1.8], "species C": [2.08]}, "height_over_the_clean_face's_outermost_heavy_atom_ang": 0.4, "binding_energy_eV": {"r²SCAN": 78.61, "HSE06": 78.55, "PBEsol": 78.48}, "shifts": [{"from": "the substrate's own line", "eV": {"r²SCAN": -0.08, "HSE06": -0.02, "PBEsol": 0.01}, "initial-state_part_in_r²SCAN_eV": -0.23, "final-state_part_in_r²SCAN_eV": 0.15}], "in_r²SCAN": {"bader_charge_without_and_with_the_hole_e": [2.45, 2.84], "correction_for_the_hole's_images_already_included_eV": 2.3}}], "agreement_of_the_functionals": {"shifts_whose_sign_they_agree_on": 8, "shifts_whose_sign_they_disagree_on": 0, "other_shifts_within_0.1_eV_of_zero_in_one_or_more": 2, "their_mean_span": "0.07 eV, or 11% of the shifts' mean size"}, "clean_face's_top_atoms'_binding_energies_in_r²SCAN_eV": ["Al bonded to 3 O, 0.0 Å deep: 79.04", "O bonded to 3 Al, 0.1 Å deep: 535.48", "Al bonded to 6 O, 1.0 Å deep: 78.19", "Al bonded to 6 O, 1.3 Å deep: 78.65"], "structure": {"about": "In Å, with z along the outward normal. The atoms with lines are numbered, and the rest of the species and the slab's nearest atoms follow.", "cell_ang": [[12.576, 0.0, 0.0], [-6.288, 10.891, 0.0], [0.0, 0.0, 21.0]], "atoms": ["Ga1 0.00 0.00 0.00", "C2 1.93 0.63 1.05", "C3 -2.41 2.20 1.23", "C4 -0.88 -0.91 1.51", "C5 1.45 1.91 1.74", "C6 -1.42 -2.31 1.21", "C7 -2.81 3.65 1.58", "O8 -0.58 1.32 -1.25", "Al9 -2.24 2.01 -0.73", "Al10 2.43 0.43 -0.96", "H -2.33 -2.27 0.59", "H -0.64 -2.98 0.81", "H -1.75 -2.83 2.11", "H -0.15 -0.95 2.33", "H -1.70 -0.27 1.84", "H 0.46 1.79 2.17", "H 2.12 2.22 2.55", "H 1.39 2.73 1.02", "H 3.03 0.77 0.92", "H 1.92 -0.22 1.74", "H -2.03 4.35 1.26", "H -3.72 3.95 1.05", "H -2.98 3.80 2.65", "H -3.20 1.52 1.58", "H -1.53 1.94 1.82", "O 3.93 -0.21 -1.46", "O 2.09 2.00 -1.52", "O -2.39 3.55 -1.51", "O -3.35 0.90 -1.50", "O 1.08 -0.65 -1.47", "Al 0.54 2.43 -2.30", "Al -1.24 -2.77 -1.19", "Al -0.34 -0.17 -2.81", "O -1.41 -1.07 -1.48", "O 0.34 -3.30 -1.47", "O -2.53 -3.82 -1.47", "O -4.09 -1.75 -1.43", "O 0.17 3.95 -1.43", "O 0.83 0.99 -3.61", "O -0.81 2.89 -3.58", "O -1.90 0.30 -3.64", "Al 5.06 0.89 -2.32", "O -5.03 2.90 -1.44", "O 4.66 2.41 -1.44", "Al -3.90 3.99 -2.33", "O -4.32 5.53 -1.47", "O 3.68 1.37 -3.62", "O 2.57 -1.25 -3.59", "Al 3.25 2.94 -2.62"]}, "run_times": ["the ground state of a slab in VASP, in PBEsol and then r²SCAN and then HSE06, with its answer to a field (162 atoms): 2,121 s on 16 vCPUs (AMD EPYC).", "a core hole of a slab in VASP, in PBEsol and then r²SCAN and then HSE06, 10 runs (162 atoms): 715 to 1,610 s each on 16 vCPUs (AMD EPYC, Intel Xeon)."]}